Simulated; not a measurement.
{"formula": "Ca2MgPd5Zn2", "space_group": "P4/mbm", "property": "orbital make-up of the electronic states", "method": {"name": "r²SCAN, with Löwdin's projections of the states", "program": "our DFT code", "known_error": "In our tests on 61 crystals, our DFT code and VASP agreed within 0.05 eV on a centre and 1 point on a share nine times in ten, but another choice of orbitals often changes a share by 10 to 60% of itself, and typically moves a centre by 0.1 eV, or by 0.3 for an early metal's d and 0.7 for a metal's p."}, "notes": ["Our DFT code projects the states on free atoms' orbitals, made orthogonal by Löwdin's method, and our own script averages over energy, so counts and shares are approximate.", "A shell's centre is the mean energy of the middle 80% of its filled states, over all its element's atoms, and its marks are the means around their 10% and 90% points. Its count includes its share of the bonds, so a formally empty shell has one too.", "In our tests against measurement (in arXiv:1505.05245 and arXiv:2007.11150), r²SCAN put the d states of Zn and Cd 1.6 to 3.2 eV too high.", "Energies are from the Fermi level, and states are counted down to −12 eV, or −17 for Zn 3d. A shell may have gaps between its marks, so its centre is a mean and needn't be a level. Weight in a distant band can pull a mark far out, and the centre too.", "Densities of states are of both spins, and are converged to about 5%, except beside narrow peaks and in dips. Those at the Fermi level are averaged over about 0.1 eV, so beside a steep edge they take in its tail.", "The empty d shell of Ca is projected on for the shares, and not for the counts.", "The d shell of Ca is wide enough to take in part of the neighbours' states, so its weight at the Fermi level can be too high."], "caution": "Some of these results are doubtful; see the notes after them.", "structure": {"cell": {"a": 9.806, "c": 3.664}, "sites": [["Ca", "4g", 0.1749, 0.6749, 0], ["Mg", "2a", 0, 0, 0], ["Pd", "2c", 0, 0.5, 0.5], ["Pd", "8j", 0.0663, 0.2048, 0.5], ["Zn", "4g", 0.3765, 0.8765, 0]], "relaxed_in": "r²SCAN", "starting_structure": "a calculated one from the Alexandria database"}, "values": {"filled_shells": {"Pd 4d": {"electrons_per_atom": 9.6, "centre_eV": -2.97, "lower_mark_eV": -4.3, "upper_mark_eV": -1.9}, "Zn 3d": {"electrons_per_atom": 10.0, "centre_eV": -7.51, "lower_mark_eV": -7.7, "upper_mark_eV": -7.0}}, "states_at_the_fermi_level_per_eV_per_atom": 0.41, "mean_states_per_eV_per_atom_in_ranges_from_the_fermi_level": {"−1.5 to 0 eV": 0.32, "−0.3 to 0 eV": 0.34, "0 to 0.3 eV": 0.35, "0 to 1.5 eV": 0.39}, "shares_at_the_fermi_level_percent": {"Pd 4d": 21, "Ca 3d": 19, "the rest": 60}, "states_at_the_fermi_level_per_eV_per_atom_of_its_element": {"Ca 3d": 0.39, "Pd 4d": 0.17, "Zn 3d": 0.007}}, "ground_state": {"method": "r²SCAN", "program": "our DFT code", "energy_above_hull_meV_per_atom": 58, "magnetic_order": "none"}, "notes_on_the_results": {"notes": ["Within 1.5 eV of the Fermi level the density of states, per eV and atom and averaged over about 0.1 eV, is highest (0.55) at +1.35 eV. Within 1.5 eV of the Fermi level it is lowest (0.24) at −0.40 eV.", "The rest of the states lies in shells that aren't named, such as most elements' outer s, or in no orbital, as between the atoms. At the Fermi level it is so large that the named shells are a poor description. Most metals' empty p shells aren't projected on, so their neighbours' counts and shares take in part of that weight."]}, "run_times": {"this_property": ["Our DFT code, r²SCAN single point with density of states, 2 runs (20 atoms, 160 k-points, 882-point k-mesh for the density of states): 65 to 96 s each on 16 vCPUs (Intel Xeon).", "Of these, the runs added for the analysis of the shells (methods run: r²SCAN) used 17 vCPU-minutes.", "Of these, the runs added for the analysis of the Fermi level (methods run: r²SCAN) used 26 vCPU-minutes.", "A calculation may also rest on runs that weren't added for it."]}}